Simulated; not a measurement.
{"material": "amorphous Si₉₃Al₇ oxynitride with 61% N", "nominal_atomic_percent": {"Al": 2.79, "N": 36.66, "O": 23.44, "Si": 37.11}, "how_its_cells_were_made": "The learned potential PET-MAD-S 1.6 cooled 6 melts of about 101 atoms (starting temperature 4000 to 4400 K) at 88 to 96 K/ps, with its pressure corrected to DFT's, to 45% of their starting temperature, and then to 300 K in a few ps. VASP, in r²SCAN+rVV10 without spin, then relaxed each glass's atoms and volume at 0 K. Springs kept the hot anions from pairing. So fast a quench leaves more disorder than a real glass has, and the composition may really crystallise or unmix.", "cells": 6, "density": {"method": "The volume that VASP's r²SCAN+rVV10 gave after the learned potential's quench.", "known_error": "It was 4% from the measured density (root mean square) in 45 oxide glasses and dense films.", "g_per_cm3": 2.87}, "thermal_conductivity": {"method": "Calculated by the harmonic theory of Allen and Feldman, in r²SCAN+rVV10 without spin, by our plane-wave PAW DFT code. That relaxed each cell's atoms again at its volume, to 0.003 eV/Å, and found its force constants by perturbation theory, at 500 eV and Γ. They were interpolated to 4×4×4 wavevectors, with the long-ranged forces of the Born charges. A mode's diffusivity sums its couplings to the others by the heat flux, and we gave that sum's delta function a Gaussian's standard deviation of 1.7 to 1.8 meV, which is four spacings of the lower half of the modes. The modes have Bose–Einstein statistics, and the structure is frozen at every temperature. Anharmonicity, the long free paths of sound waves, any electrons' heat and a film's interfaces are left out.", "known_error": "It usually reads low, and it failed its check on films. For about 55 bulk oxide glasses at room temperature, it gave a median 0.8 of the measured value, and 0.65 to 1.1 for eight in ten. About a quarter of those were measured as diffusivities, which we multiplied by our own heat capacities. For 19 oxide and nitride films the median was 0.8 too, but that range was 0.5 to 1.6, and it predicted the changes between one laboratory's films no better than assuming none. In–Zn and In–Ga–Zn oxides read 0.45 to 0.75, and no oxide of Hf or Zr could be checked. Other temperatures are nearly unchecked, and the cold values can be much lower still, as Si₃N₄'s was at 100 K.", "numerical_tests": "In tests on three to fourteen oxide cells each, other k-points, a higher cutoff or HSE06 moved the value at 300 K by under 2%. Twice the atoms moved Al₂O₃'s by 2%, and SiO₂'s by −1 ± 8%. VASP's force constants, with our own sum, agreed within 3% in two cells.", "cautions": ["Some of these results are doubtful; see the notes after them."], "at_300_k_w_per_m_k": 1.23, "its_standard_error_over_the_cells": 0.02, "by_cell_at_300_k_w_per_m_k": {"1": 1.28, "2": 1.26, "3": 1.2, "4": 1.28, "5": 1.19, "6": 1.18}, "thermal_diffusivity_at_300_k_mm2_per_s": 0.61, "by_temperature_w_per_m_k": {"100 K": 0.459, "150 K": 0.735, "200 K": 0.948, "250 K": 1.11, "300 K": 1.23, "400 K": 1.4, "500 K": 1.5, "600 K": 1.57}, "notes_on_the_results": {"cautions": ["In cells 1, 2, 3, 5 and 6, halving or doubling the Gaussian changes the value at 100 K by 10 to 11%."]}}, "minimum_thermal_conductivity": {"method": "Cahill and Pohl's formula, for comparison, with the speeds of sound from Voigt's averages of VASP's r²SCAN+rVV10 elastic constants. For those a learned potential proposed how the ions follow a strain.", "known_error": "For about 75 oxides and nitrides, the value at 300 K was a median 1.0 times the measured one, and 0.7 to 1.6 for eight in ten. Such cells' Young's moduli average about a fifth under the measured ones, so the speeds are probably a tenth low.", "longitudinal_and_transverse_speeds_km_per_s": [8.58, 5.05], "at_300_k_w_per_m_k": 1.5, "at_high_temperature_w_per_m_k": 2.0}, "thermodynamics": {"method": "Our harmonic sums over the same r²SCAN+rVV10 modes of our DFT code, at constant volume.", "known_error": "They weren't checked against measurements. They leave out anharmonicity, expansion, the glass transition and the configurational entropy.", "heat_capacity_j_per_g_k": {"100 K": 0.185, "150 K": 0.338, "200 K": 0.478, "250 K": 0.6, "300 K": 0.703, "400 K": 0.859, "500 K": 0.963, "600 K": 1.03}, "vibrational_entropy_at_300_k_j_per_k_and_mole_of_atoms": 11.0, "zero_point_energy_mev_per_atom": 108.0}, "vibrations": {"method": "Our sums over the same harmonic r²SCAN+rVV10 modes and Allen–Feldman diffusivities of our DFT code, with the cells pooled. A participation ratio is 1 where all atoms share a mode's energy equally.", "known_error": "They weren't checked against measurements. In four cells of various glasses, VASP's wavenumbers agreed within about 5 cm⁻¹ (root mean square). So small a cell describes the lowest band poorly, and overstates a localised mode's participation ratio.", "columns": ["per cent of the modes", "their mean diffusivity in mm²/s", "per cent of the conductivity at 300 K", "their mean participation ratio at Γ", "per cent of the infrared intensity at Γ, by the Born charges of every cell"], "by_wavenumber_per_cm": {"0 to 100": [1.6, 1.739, 7.9, 0.31, 0.1], "100 to 200": [8.3, 0.876, 20.2, 0.44, 0.6], "200 to 300": [11.9, 0.729, 22.4, 0.47, 1.5], "300 to 400": [13.4, 0.653, 20.2, 0.49, 3.5], "400 to 500": [11.9, 0.522, 12.5, 0.47, 6.8], "500 to 600": [8.3, 0.449, 6.2, 0.42, 5.6], "600 to 700": [8.0, 0.386, 4.2, 0.36, 6.0], "700 to 800": [8.3, 0.254, 2.3, 0.3, 12.6], "800 to 900": [8.0, 0.216, 1.5, 0.24, 23.3], "900 to 1000": [8.1, 0.225, 1.2, 0.22, 20.2], "1000 to 1100": [6.8, 0.261, 0.9, 0.2, 12.6], "1100 to 1200": [4.3, 0.249, 0.4, 0.12, 5.9], "1200 to 1300": [1.1, 0.089, 0.0, 0.03, 1.3]}}, "dielectric_response": {"method": "Perturbation theory in r²SCAN+rVV10 by our DFT code, on a shifted 2×2×2 mesh, with the ions' part from the harmonic modes at Γ. One soft mode can dominate that part in a cell, so these are medians over every cell.", "known_error": "These weren't themselves checked against measurements. In 356 oxide cells both constants were a median 2% above those of a method in VASP, whose static constant erred by about 25% against measured oxides. That one was 1.6 to 1.8 times too high for five of nine films with much La or Zr, and only 0.4 to 0.6 of the four highest measured constants, those of Nb₂O₅, SrTa₂O₆, LaLuO₃ and a bismuth borate.", "electronic_dielectric_constant": 3.39, "static_dielectric_constant": 7.18, "mean_born_charges_e": {"Al": 2.78, "N": -2.27, "O": -1.92, "Si": 3.25}}, "run_times": ["r²SCAN+rVV10 relaxation, perturbation theory with a field and Allen–Feldman sums in our DFT code, 6 runs (98 to 103 atoms): 283 to 417 s each on 16 vCPUs (AMD EPYC)."]}